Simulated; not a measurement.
{"formula": "TaW6Mo", "space_group": "P4/mmm", "property": "electric field gradients and quadrupole couplings", "method": {"name": "r²SCAN", "program": "dft", "known_error": "In our tests on 74 crystals, 83 quadrupole couplings of various elements lay typically 10% from the measured ones, and within 25% four times in five, though small ones can be far off."}, "notes": ["The gradients are for atoms at rest. Vzz is the tensor's principal value of largest size. A coupling is the size of eQVzz/h, for the isotope's tabulated quadrupole moment Q (Stone, IAEA, INDC(NDS)-0833, 2021). A site's number counts its element's sites in the structure's order.", "Spin–orbit coupling is left out, which can move the gradients at and beside Ta and W. In our tests it moved some heavy elements' by next to nothing, and Bi's in Bi₂Se₃ by over half.", "We haven't compared a gradient at W1 and W2 with measurement, so the known error doesn't cover it."], "caution": "Some of these results are doubtful; see the notes after them.", "values": {"sites": {"Ta": {"Vzz_1e21_V_per_m2": null}, "W1": {"Vzz_1e21_V_per_m2": -4.87, "asymmetry": 0.0}, "W2": {"Vzz_1e21_V_per_m2": 5.19, "asymmetry": 0.0}, "W3": {"Vzz_1e21_V_per_m2": null}, "Mo": {"Vzz_1e21_V_per_m2": 0.26, "asymmetry": 0.0, "Vzz_axis": "along c", "isotope": "95Mo", "quadrupole_coupling_size_MHz": 0.141, "highest_NQR_line_MHz": 0.042}}}, "structure": {"cell": {"a": 4.494, "c": 6.371}, "sites": [["Ta", "1a", 0, 0, 0], ["W", "1b", 0, 0, 0.5], ["W", "1c", 0.5, 0.5, 0], ["W", "4i", 0, 0.5, 0.2528], ["Mo", "1d", 0.5, 0.5, 0.5]], "relaxed_in": "r²SCAN", "starting_structure": "a calculated one from the Open Quantum Materials Database"}, "ground_state": {"method": "r²SCAN", "program": "dft", "energy_above_hull_meV_per_atom": 10, "magnetic_order": "none"}, "notes_on_the_results": {"notes": ["In 10²¹ V/m², Vzz comes out as +0.06 (asymmetry 0.00) at Ta and −0.31 (asymmetry 0.01) at W3. That isn't given as a value, since it changes much with the k-points.", "At Mo, a coarser mesh of k-points changes the gradient by 16%.", "By Löwdin's projections, Mo's d orbitals hold 5.30 electrons, and dxy + dx²−y² − (dxz + dyz)/2 − dz² is 0.00, with z along the axis of Vzz. These counts move charge from anions to cations, so they compare only between sites with like neighbours, and to about 0.03 electron. A positive imbalance makes Vzz more positive, but uneven p orbitals, which aren't counted, often outweigh it.", "At W1 and W2, a coarser mesh of k-points may change the gradient by up to a quarter, or by 0.04 × 10²¹ V/m² where it is small."]}, "run_times": {"this_property": ["r²SCAN single point with electric field gradients (8 atoms, 2,916 k-points): 14 s on 16 vCPUs (AMD EPYC).", "r²SCAN single point with electric field gradients (8 atoms, 1,372 k-points): 22 s on 4 vCPUs (AMD EPYC).", "r²SCAN single point (8 atoms, 640 k-points): 17 s on 4 vCPUs (AMD EPYC).", "Together these used 6.3 vCPU-minutes."]}}